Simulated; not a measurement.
{"formula": "CuAs2O4", "space_group": "P4_2/mbc", "property": "the elastic constants, and the bulk, shear and Young's moduli", "method": {"name": "small strains, starting from the crystal as relaxed in PBEsol", "program": "our DFT code", "run_in": "PBEsol", "as_run": ["Our DFT code strained the relaxed crystal, in PBEsol."], "by_quantity": ["elastic constant C₁₁, elastic constant C₁₂, elastic constant C₁₃, elastic constant C₃₃, elastic constant C₄₄, elastic constant C₆₆: PBEsol; from a calculation that gave no moduli"], "in_general": "The cell is strained slightly along each independent direction, its atoms are relaxed, and the elastic constants are read from the stresses, in the ground state's own method and magnetic order. The moduli are Hill's means for a dense polycrystal at 0 K. They say how a perfect crystal gives at first, and nothing of when it yields or breaks. Our DFT code, VASP or ABINIT gives the forces and stresses, and our own scripts fit the constants to them. Outside our DFT code they also relax the atoms, and they correct VASP's stress for its cutoff."}, "notes": ["Our DFT code strained the relaxed crystal, in PBEsol."], "caution": "Some of these results are doubtful; see the notes after them.", "structure": {"cell": {"a": 8.69, "c": 5.563}, "sites": [["Cu", "4d", 0, 0.5, 0.25], ["As", "8h", 0.1578, 0.2044, 0], ["O", "8g", 0.2049, 0.7049, 0.25], ["O", "8h", 0.1224, 0.4069, 0]], "relaxed_in": "PBEsol", "starting_structure": "a measured one from the Crystallography Open Database"}, "values": {"bulk_modulus_in_GPa": null, "shear_modulus_in_GPa": null, "Young's_modulus_in_GPa": null}, "notes_on_the_results": {"notes": ["Elastic constants in GPa (atoms relaxed under strains of about 1%, x along a and y in the plane of a and b, averaged over magnetic domains): C₁₁ = 23.9, C₁₂ = 22.2, C₁₃ = 13.4, C₃₃ = 137, C₄₄ = 2.9, C₆₆ = 18.7.", "Hill's mean would give a bulk modulus of 26.9 GPa and a shear modulus of 8.2 GPa. Those may be far off, and don't count as results, since the strain ε₅ costs too little to tell whether the crystal is mechanically stable."]}, "run_times": {"this_calculation": ["Our DFT code, PBEsol relaxation in a fixed cell for the elastic constants, 7 runs (56 atoms, 72 k-points, spin-polarised): from 67 s (1 step) to 3.5 min (8 steps) on 16 vCPUs, summing to 17 min.", "Our DFT code, PBEsol single point for the elastic constants (56 atoms, 72 k-points, spin-polarised): 26 s on 16 vCPUs (AMD EPYC).", "Together these used 4.6 vCPU-hours."]}}